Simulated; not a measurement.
{"formula": "BaTiF5", "space_group": "C2/c", "property": "Bader charges", "method": {"name": "r²SCAN+U (U = 1.4 eV on Ti), with Bader's analysis of the density", "program": "our DFT code", "known_error": "In our tests on over 100 crystals, our DFT code's and VASP's mean charges of an element differed by 0.01 e in the median, and by about 0.3 e at most, in perchlorates, where our DFT code's match a calculation with all the electrons."}, "notes": ["A Bader charge is not an oxidation state: in a salt it's usually smaller, and in an alloy it also counts how the atoms share the space.", "Our own script averages the atoms' charges, and gives any maximum of the density on a bond between two like atoms of a non-metal or metalloid to those atoms.", "The remaining notes are on the crystal's structure and ground state.", "In our tests on five chlorides and bromides, the gap in r²SCAN with a U was up to 1.5 eV too narrow. We have tested no fluoride, whose gap may be several eV too narrow.", "r²SCAN+U can choose the wrong magnetic order, or give one to a crystal that really has none.", "A U can give moments to a compound with one d electron that really has none, as it does the metal SrVO₃, and VO₂, whose ions really pair."], "structure": {"cell": {"a": 9.796, "b": 7.132, "c": 8.162, "beta": 114.16}, "sites": [["Ba", "4e", 0, 0.4523, 0.25], ["Ti", "4a", 0, 0, 0], ["F", "4e", 0, 0.0615, 0.25], ["F", "8f", 0.0108, 0.2799, 0.9718], ["F", "8f", 0.2113, 0.017, 0.6058]], "relaxed_in": "r²SCAN+U (U = 1.4 eV on Ti)", "starting_structure": "a calculated one from the Alexandria database"}, "values": {"mean_charges_e": {"Ba": 1.76, "Ti": 2.21, "F": -0.79}, "mean_basin_volumes_Å3": {"Ba": 25.3, "Ti": 8.3, "F": 17.2}}, "ground_state": {"method": "r²SCAN+U", "program": "our DFT code", "energy_above_hull_meV_per_atom": 37, "magnetic_order": "antiferromagnetic"}, "notes_on_the_results": {"notes": ["The basins leave out 8% of the cell, where the density is under 0.001 electrons per bohr³.", "The remaining notes are on the crystal's structure and ground state.", "The crystal lies 37 meV per atom above another structure of this formula, one from our own calculations in space group P2_12_12_1."]}, "run_times": {"this_property": ["Our DFT code, r²SCAN+U single point with Bader charges (14 atoms, 144 k-points, spin-polarised): 41 s on 16 vCPUs (AMD EPYC)."]}}